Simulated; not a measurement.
{"material": "amorphous Hf₅₇La₄₃ oxide", "family": "amorphous high-κ oxides", "design": {"base": "Hf", "second": "La", "second_percent": 43, "third": null, "third_percent": 0, "fourth": null, "fourth_percent": 0, "nitrogen": 0}, "nominal_atomic_percent": {"Hf": 20.47, "La": 15.44, "O": 64.09}, "method": "One cell of this glass, which learned potentials quenched from the melt and DFT then relaxed. One cell's values scatter about the glass's. Springs kept the hot anions from pairing. So fast a quench leaves more disorder than a real glass has, and the composition may really crystallise or unmix. VASP then calculated the cells in r²SCAN+rVV10 at one k-point, without spin. A cell counts as relaxed if no force is over 0.15 eV/Å. A learned potential proposes how the ions follow a strain or a field, and directions in which it slides are pinned. That can leave one cell's modulus a fifth too high. The moduli are Voigt's averages, an upper bound. Neighbours are counted within 1.32 times the cation's usual distance to its three nearest anions, and their means are over the cations. The mean bond length averages each kind of bond's median. The formation energy is from the elements' crystals and molecules, whose runs had their own cutoff and k-meshes, with no correction. The electrons' responses are plain r²SCAN's. The spectrum is of independent electrons on a finer mesh, with the empty bands raised by HSE06's shift. Tauc's line is fitted where α is 30,000 to 200,000 per cm, and no gap is given where it ends well below the cells' lowest transitions. The index is at 633 nm, from ε∞ in a finite field, with that spectrum's dispersion.", "check_against_measurements": {"summary": "Against measurements on dense films and bulk glasses of oxides and oxynitrides, this method's mean error, and its root-mean-square error in a change, were: density 1% low and 5% (45 cases); Young's modulus 18% low and 21% (29 cases); index 1% high and 3% (34 cases); dielectric constant κ 3% low and 37% (76 cases); Tauc gap 13% low and 23% (31 cases, and 1 with no value). Over amorphous materials of all sorts, they were 1% high and 2% for 50 bond lengths, and 1% high and 13% for 53 coordination numbers. No formation energy or thermal conductivity was compared.", "properties": {"density": {"bar": "met", "least_change_taken_as_resolved": "12%"}, "Young's modulus": {"bar": "missed, with an error in a change of 21% (23% among films), against a bar of 11% and 64% for predicting no change", "least_change_taken_as_resolved": "26%"}, "refractive index": {"bar": "missed, with an error in a change of 4.1% among films, against a bar of 3.5% and 19% for predicting no change", "least_change_taken_as_resolved": "7%"}, "dielectric constant κ": {"bar": "missed, with an error in a change of 37% (45% among films), against a bar of 15% and 90% for predicting no change", "least_change_taken_as_resolved": "57%"}, "Tauc gap": {"bar": "missed, with an error in a change of 23%, against a bar of 9% and 39% for predicting no change", "least_change_taken_as_resolved": "26%"}, "mean bond length": {"bar": "missed, with an error in a change of 2.7% among films, against a bar of 2% and 22% for predicting no change", "least_change_taken_as_resolved": "4%"}, "mean coordination number": {"bar": "missed, with an error in a change of 13% (15% among films), against a bar of 10% and 69% for predicting no change", "least_change_taken_as_resolved": "17%"}}}, "known_limit": "In the comparison with measurements, five of nine films with much La or Zr had a calculated κ of 1.6 to 1.8 times the measured one, though two of LaLuO₃ had a third too little. So a rise in κ that comes from adding either may not be real.", "atoms_in_the_cell": {"Hf": 21, "La": 16, "O": 66}, "density_g_per_cm3": 7.975, "youngs_modulus_gpa": 116.958, "mean_coordination": 6.676, "mean_bond_length_angstrom": 2.287, "formation_energy_ev_per_atom": -3.77, "static_dielectric_constant": 21.781, "refractive_index": 2.073, "tauc_gap_ev": 5.456, "bulk_modulus_gpa": 108.824, "shear_modulus_gpa": 44.273, "electronic_dielectric_constant": 4.172, "hse06_gap_between_levels_at_gamma_ev": 5.157, "failures": [], "structure_from_the_learned_potential": {"cubic_cell_side_angstrom": 11.398, "positions_angstrom": {"Hf": [[3.967, 9.837, 6.693], [11.082, 3.17, 0.43], [2.414, 8.578, 4.179], [2.678, 5.054, 2.946], [8.098, 5.254, 1.713], [9.938, 9.364, 4.939], [9.946, 6.038, 6.983], [5.314, 4.98, 0.246], [7.001, 0.005, 4.573], [7.744, 1.426, 7.805], [7.701, 4.505, 8.816], [5.781, 10.843, 10.398], [5.301, 7.458, 8.818], [1.404, 2.104, 3.14], [3.838, 0.958, 4.743], [2.461, 10.681, 9.533], [10.09, 0.589, 2.721], [4.587, 10.462, 2.1], [10.974, 3.468, 8.699], [4.364, 6.631, 5.859], [0.712, 9.76, 1.698]], "La": [[10.504, 6.789, 10.641], [2.499, 5.075, 9.538], [1.06, 8.087, 7.915], [5.557, 3.702, 4.081], [2.923, 7.763, 0.398], [1.466, 4.061, 6.006], [8.198, 9.164, 1.062], [10.816, 6.626, 3.039], [8.389, 9.015, 8.133], [0.411, 0.364, 6.594], [9.226, 3.578, 4.817], [4.295, 2.174, 8.205], [7.121, 7.663, 4.358], [10.08, 11.368, 10.321], [7.29, 1.873, 1.174], [3.644, 2.099, 0.685]], "O": [[3.934, 6.151, 7.811], [0.364, 8.982, 3.695], [10.763, 2.341, 3.408], [3.869, 0.571, 10.137], [6.157, 0.486, 8.652], [10.949, 2.705, 6.802], [7.753, 1.532, 5.793], [9.109, 8.558, 3.253], [1.816, 1.652, 5.069], [6.957, 6.414, 8.64], [8.81, 6.983, 0.915], [6.163, 9.892, 3.16], [5.402, 3.344, 1.439], [2.79, 9.337, 2.305], [6.469, 3.111, 8.083], [8.094, 0.382, 2.872], [3.328, 3.093, 3.176], [10.093, 4.712, 1.26], [5.252, 11.122, 5.791], [0.359, 4.513, 10.441], [8.604, 5.842, 3.541], [1.927, 3.217, 8.21], [5.389, 0.488, 0.879], [7.96, 9.863, 5.504], [1.519, 7.201, 10.029], [8.476, 4.691, 6.789], [2.892, 10.437, 5.036], [9.038, 11.287, 8.163], [6.324, 9.1, 9.493], [9.319, 9.067, 10.367], [8.929, 2.661, 8.893], [11.256, 2.036, 10.078], [3.292, 5.362, 1.046], [7.749, 3.467, 2.858], [9.72, 1.69, 0.899], [4.353, 7.896, 4.241], [0.718, 0.273, 2.509], [11.302, 9.485, 6.408], [10.225, 10.414, 1.295], [9.134, 7.619, 5.952], [3.317, 0.583, 2.739], [1.716, 10.125, 11.339], [0.63, 10.689, 8.797], [7.246, 4.511, 10.978], [10.248, 7.588, 8.345], [4.286, 3.653, 10.308], [0.512, 5.466, 7.687], [1.858, 6.848, 3.262], [7.608, 11.244, 11.078], [5.629, 1.337, 3.76], [9.653, 5.103, 9.005], [10.222, 11.329, 4.668], [2.987, 0.038, 7.557], [6.193, 5.967, 1.808], [4.297, 2.549, 5.881], [10.808, 5.35, 5.274], [6.035, 5.787, 5.257], [2.684, 8.126, 6.197], [3.375, 5.175, 4.868], [4.767, 9.471, 0.349], [4.586, 6.59, 10.493], [0.373, 7.851, 1.119], [3.476, 9.123, 8.769], [0.992, 4.234, 3.376], [1.419, 2.659, 1.146], [5.389, 8.293, 6.868]]}}, "structure_relaxed_by_dft": {"cubic_cell_side_angstrom": 11.352, "positions_angstrom": {"Hf": [[3.991, 9.797, 6.66], [11.042, 3.182, 0.435], [2.445, 8.534, 4.145], [2.684, 5.005, 2.893], [8.058, 5.239, 1.693], [9.891, 9.299, 4.905], [9.91, 6.011, 6.959], [5.293, 4.949, 0.242], [6.975, 11.351, 4.539], [7.724, 1.423, 7.753], [7.684, 4.465, 8.811], [5.751, 10.804, 10.342], [5.28, 7.44, 8.825], [1.387, 2.062, 3.14], [3.809, 0.971, 4.731], [2.459, 10.622, 9.5], [10.013, 0.604, 2.698], [4.567, 10.47, 2.105], [10.961, 3.466, 8.672], [4.358, 6.588, 5.868], [0.695, 9.732, 1.703]], "La": [[10.446, 6.788, 10.618], [2.504, 5.076, 9.528], [1.06, 8.055, 7.894], [5.56, 3.683, 4.044], [2.898, 7.699, 0.502], [1.491, 4.013, 5.989], [8.13, 9.154, 1.043], [10.817, 6.547, 3.028], [8.347, 8.989, 8.07], [0.323, 0.356, 6.602], [9.177, 3.567, 4.79], [4.281, 2.161, 8.169], [7.068, 7.624, 4.32], [10.049, 11.328, 10.274], [7.256, 1.9, 1.111], [3.608, 2.099, 0.659]], "O": [[3.913, 6.134, 7.818], [0.386, 8.879, 3.721], [10.712, 2.349, 3.407], [3.854, 0.579, 10.081], [6.147, 0.44, 8.572], [10.878, 2.704, 6.774], [7.719, 1.561, 5.736], [9.07, 8.522, 3.212], [1.78, 1.634, 5.08], [6.93, 6.366, 8.665], [8.661, 6.965, 0.849], [6.142, 9.84, 3.143], [5.349, 3.327, 1.455], [2.786, 9.363, 2.307], [6.45, 3.081, 8.067], [8.025, 0.378, 2.812], [3.303, 3.065, 3.224], [10.058, 4.755, 1.242], [5.258, 11.108, 5.785], [0.369, 4.522, 10.415], [8.593, 5.811, 3.519], [1.907, 3.191, 8.196], [5.361, 0.502, 0.854], [7.905, 9.805, 5.486], [1.532, 7.21, 10.024], [8.441, 4.661, 6.784], [2.95, 10.381, 4.968], [9.062, 11.263, 8.06], [6.335, 9.051, 9.501], [9.297, 9.061, 10.316], [8.9, 2.631, 8.887], [11.244, 2.04, 10.047], [3.25, 5.238, 0.961], [7.722, 3.44, 2.841], [9.684, 1.718, 0.894], [4.395, 7.864, 4.255], [0.684, 0.236, 2.578], [11.23, 9.432, 6.397], [10.17, 10.399, 1.284], [9.086, 7.573, 5.921], [3.244, 0.626, 2.709], [1.693, 10.136, 11.32], [0.627, 10.613, 8.767], [7.24, 4.419, 10.996], [10.196, 7.553, 8.314], [4.316, 3.633, 10.236], [0.529, 5.456, 7.668], [2.008, 6.876, 3.008], [7.58, 11.243, 10.99], [5.573, 1.288, 3.71], [9.625, 5.075, 8.982], [10.123, 11.27, 4.641], [2.957, 0.009, 7.516], [6.128, 5.904, 1.861], [4.254, 2.573, 5.864], [10.797, 5.34, 5.259], [6.011, 5.716, 5.25], [2.691, 8.091, 6.168], [3.295, 5.224, 4.845], [4.758, 9.437, 0.377], [4.582, 6.58, 10.503], [0.318, 7.84, 1.111], [3.515, 9.084, 8.752], [0.963, 4.271, 3.289], [1.396, 2.595, 1.149], [5.41, 8.251, 6.862]]}}, "run_times": ["melt and quench on the learned potential PET-MAD-S 1.6 (with VASP's single points, to correct its pressure), 6 runs (103 atoms): 5,927 to 9,101 s each on 4 vCPUs (AMD EPYC).", "r²SCAN+rVV10 relaxation in VASP, 6 runs (103 atoms): 702 to 1,527 s each on 16 vCPUs (AMD EPYC, Intel Xeon).", "r²SCAN response to a field in VASP, 4 runs (103 atoms): 1,596 to 3,797 s each on 16 vCPUs (AMD EPYC, Intel Xeon).", "r²SCAN+rVV10 force constants in VASP, 4 runs (103 atoms): 1,064 to 2,229 s each on 16 vCPUs (AMD EPYC, Intel Xeon).", "r²SCAN+rVV10 elastic constants in VASP, 6 runs (103 atoms): 1,659 to 4,938 s each on 16 vCPUs (AMD EPYC, Intel Xeon).", "HSE06 levels in VASP, 4 runs (103 atoms): 371 to 652 s each on 16 vCPUs (AMD EPYC).", "r²SCAN optical spectrum in VASP, 4 runs (103 atoms): 1,037 to 1,834 s each on 16 vCPUs (AMD EPYC)."]}